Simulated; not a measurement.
{"formula": "RbCeMgTe3", "space_group": "Cmcm", "property": "relaxed structure and formation energy", "method": {"name": "r²SCAN+rVV10", "program": "dft", "known_error": "On compounds with a large volume per atom in our tests, it missed measured formation enthalpies by 0.06 eV per atom and volumes by 1.7% on average. Its competing phases and elements may have used any of our builds. Put on one zero, their energies agreed within 0.13 meV per atom in nine of ten, but about one magnetic run in fifty ended in another state."}, "notes": ["A learned potential took the relaxation's first steps, and DFT finished it. No distortion of lower symmetry was looked for, except any that an order of spins or orbitals brings, so the crystal may be unstable against one.", "The values with spin–orbit coupling rest on a further run, with no atom moved and the spins started along c. All the others leave it out.", "The hull is built from a list of measured and predicted phases of these elements, in the same method. Most of those were relaxed by a learned potential and then loosely by DFT, which in a few left the potential's cell as it was.", "A label such as Te1 counts that element's sites, in the structure's order.", "The formation energy is relative to bcc Rb, fcc Ce, hcp Mg and trigonal Te.", "Our list of phases has no other structure of this formula, so none was compared.", "r²SCAN leaves the 4f electron of trivalent Ce at the Fermi level, which can make an insulator a metal. A partly filled 4f shell has several states in r²SCAN, and a calculation can end in one that is up to 0.1 eV per atom above the lowest.", "Its gap is called direct or indirect in the zone of the magnetic cell, which is twice as large as the crystal's primitive cell and folds its bands.", "r²SCAN+rVV10 can choose the wrong magnetic order, or give one to a crystal that really has none.", "The moment on Ce is the spin alone, without the orbital moment, which opposes the spin and is usually larger."], "caution": "Some of these results are doubtful; see the notes after them.", "structure": {"cell": {"a": 4.629, "b": 15.857, "c": 12.187}, "sites": [["Rb", "4c", 0, 0.253, 0.25], ["Ce", "4a", 0, 0, 0], ["Mg", "4c", 0, 0.5367, 0.25], ["Te", "4c", 0, 0.9328, 0.25], ["Te", "8f", 0, 0.3683, 0.5603]], "relaxed_in": "r²SCAN+rVV10", "before_relaxation": {"source": "a calculated one from the Open Quantum Materials Database", "space_group": "Cmcm", "cell": {"a": 4.644, "b": 16.522, "c": 12.346}, "sites": [["Rb", "4c", 0, 0.2517, 0.25], ["Ce", "4a", 0, 0, 0], ["Mg", "4c", 0, 0.5351, 0.25], ["Te", "4c", 0, 0.9329, 0.25], ["Te", "8f", 0, 0.3716, 0.5625]]}}, "values": {"formation_energy_eV_per_atom": -1.441, "energy_above_hull_meV_per_atom": 11, "cohesive_energy_eV_per_atom": 3.86, "band_gap_eV": 1.07, "gap_is_direct": true, "least_direct_gap_eV": 1.07, "density_g_per_cm3": 4.7, "volume_Å3_per_atom": 37.27, "magnetic_order": "antiferromagnetic", "kind_of_order_is_decided_in_this_method": true, "net_moment_μB_per_formula_unit": 0.0, "formation_energy_with_spin_orbit_eV_per_atom": -1.433, "band_gap_with_spin_orbit_eV": 1.02, "dimensions_of_bonding": 3, "is_polar": false, "nearest_neighbours_Å": {"Mg–Te": 2.76, "Ce–Te": 3.2, "Rb–Te": 3.67}, "neighbours": {"Rb": "8 Te (2 at 3.67, 4 at 3.80 and 2 at 4.20 Å) and 2 Mg at 4.14 Å", "Ce": "6 Te (4 at 3.20 and 2 at 3.23 Å) [CeTe₆ octahedron]", "Mg": "4 Te (2 at 2.76 and 2 at 2.84 Å) [MgTe₄ tetrahedron]", "Te1": "2 Mg at 2.84 Å (109° apart), 2 Ce at 3.23 Å and 2 Rb at 3.67 Å", "Te2": "1 Mg at 2.76 Å, 2 Ce at 3.20 Å and 3 Rb (2 at 3.80 and 1 at 4.20 Å)"}, "shortest_distances_of_other_pairs_Å": {"Ce–Mg": 3.87}, "lowest_mixture_of_other_formulas": [{"formula": "RbCeTe2", "space_group": "R-3m", "share_of_atoms": 0.667, "formation_energy_eV_per_atom": -1.664, "structure_is_from": "the Materials Project"}, {"formula": "MgTe", "space_group": "P6_3mc", "share_of_atoms": 0.333, "formation_energy_eV_per_atom": -1.029, "structure_is_from": "the Materials Project"}], "energy_above_that_mixture_meV_per_atom": 11}, "notes_on_the_results": {"notes": ["Through its 6 Te, Ce shares edges with 2 Ce and 4 Mg, and corners with 2 Ce (Ce–Te–Ce 141°). Through its 4 Te, Mg shares edges with 4 Ce, and corners with 2 Mg (Mg–Te–Mg 109°). That count leaves out Rb.", "Beside the open 4f shell of trivalent Ce, the gap in r²SCAN+rVV10 usually opens at the 4f levels, and one of this size was typically a third of HSE06's in our tests."]}, "run_times": {"relaxation_and_ground_state": ["The learned potential PET-MAD, first guess at the structure, which DFT may not use (12 atoms): 13 s on 4 vCPUs (AMD EPYC).", "r²SCAN+rVV10 single point, 5 runs (12 atoms, spin-polarised): from 75 s to 5.0 min (both of those: 24 k-points, light settings) on 4 vCPUs (Intel Xeon), summing to 11 min.", "r²SCAN+rVV10 single point, 5 runs (spin-polarised): from 2.3 min (24 atoms, 12 k-points, light settings) to 3.4 min (24 atoms, 24 k-points, light settings) on 16 vCPUs (Intel Xeon), summing to 13 min.", "r²SCAN+rVV10 relaxation, 2 runs (12 atoms, spin-polarised): 2.4 min (96 k-points, 2 steps) and 3.8 min (81 k-points, 7 steps) on 16 vCPUs (Intel Xeon).", "r²SCAN+rVV10 single point (12 atoms, 24 k-points, light settings): 33 s on 4 vCPUs (Intel Xeon).", "r²SCAN+rVV10 single point, 3 runs (24 atoms, spin-polarised, light settings): from 27 s (12 k-points) to 66 s (24 k-points) on 16 vCPUs (Intel Xeon), summing to 2.1 min.", "r²SCAN+rVV10 relaxation (24 atoms, 48 k-points, spin-polarised, 2 steps): 2.3 min on 16 vCPUs (Intel Xeon).", "r²SCAN+rVV10 single point with band energies, 3 runs (24 atoms, spin-polarised): from 55 s (8 k-points, bands at 13 k-points) to 5.4 min (48 k-points, bands at 34 k-points) on 16 vCPUs (Intel Xeon), summing to 8.9 min.", "r²SCAN+rVV10+SOC single point with band energies (24 atoms, 8 k-points, bands at 13 k-points): 97 s on 16 vCPUs (Intel Xeon).", "Together these used 9.9 vCPU-hours."]}}